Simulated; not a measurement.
{"formula": "C", "space_group": "Fd-3m", "property": "point defect", "of": {"defect": "interstitial Ni"}, "method": {"name": "HSE06 supercell at one k-point, with the atoms relaxed from where r²SCAN left them after a search in PBEsol, and corrected for its size, with r²SCAN's changes of energy in a larger supercell of 280 atoms", "program": "VASP 6.6.1, with our DFT code for the band gap and the permittivities, and pydefect 0.10.1 for the correction", "known_error": "Twelve levels of V to Ni in five semiconductors, none an oxide or halide, lay 0.2 eV too near the valence band on average and up to 0.75; those tests had no larger supercell and no relaxation in the hybrid. This method failed a later check on impurities of many sorts, though it would have passed without the cases in Ge. It missed 11 of 52 measured levels, and we allowed at most a fifth. With each missed one put at a band edge, it was off by 17% of the gap on average, and a guess of mid-gap by 24%. That leaves out 54 more, which it hadn't settled or hadn't been run for. Of the 33 in hosts other than Ge it missed 2, and was off by 9%, against that guess's 24%."}, "notes": ["Charges from +4 to 0 were calculated, in a supercell of 128 atoms whose images lie 10.1 Å apart. There, at one mean-value k-point, away from Γ, VASP relaxed twelve defect structures with PBEsol, and then, with r²SCAN, the best at each charge that the defect held. A relaxation stops, often at its first step in the second functional, once it is predicted to gain under 4 meV more in the first or 8 meV in the second, and that gain is counted. One that runs out of steps may have up to 50 meV left. The size correction (after Kumagai and Oba) uses a static permittivity of 5.8.", "Only its likeliest places were calculated, so a lower one may have been missed. Only the nearest neighbours are listed, so longer bonds may be left out.", "The remaining notes are on the crystal's structure and ground state.", "A real form can lie above another if it is made at high pressure or temperature. DFT can also misrank two forms, as r²SCAN puts rutile above anatase, and hcp Co above bcc.", "The gap in r²SCAN is typically 20 to 30% too narrow, by our tests."], "caution": "Some of these results are doubtful; see the notes after them.", "values": {"host_band_gap_eV": 5.3, "stable_charges": null, "transition_levels": [{"charges": "+1/0", "above_valence_band_eV": null, "below_conduction_band_eV": null}]}, "structure": {"origin_choice": 2, "cell": {"a": 3.56}, "sites": [["C", "8a", 0.125, 0.125, 0.125]], "relaxed_in": "r²SCAN", "starting_structure": "a measured one from the Crystallography Open Database"}, "ground_state": {"method": "r²SCAN", "program": "our DFT code", "energy_above_hull_meV_per_atom": 113, "magnetic_order": "none"}, "notes_on_the_results": {"notes": ["VASP then relaxed the perfect cell and five of the defect's structures in HSE06, on the same lattice. The perfect cell's atoms hardly moved. The valence-band top is the perfect cell's highest level, moved by r²SCAN's step from its k-point to the true top, and the gap of 5.3 eV is HSE06's by our DFT code.", "At a charge of 0 the relaxation missed a lower structure, that of the next charge, so its levels aren't settled.", "With r²SCAN, VASP also relaxed the states that are stable or nearly so in a larger supercell, of 280 atoms whose images lie 12.8 Å apart, and corrected them likewise. That changed their energies by +0.19 eV at +2, −0.13 eV at +1 and −0.20 eV at 0. HSE06 wasn't run in that cell, and its energies at those charges are given the same changes.", "As the Fermi level rises through the gap, the defect's charge seems to go from +1 to 0. (+1/0) isn't settled, and came out 1.28 eV above the valence-band top and 4.02 eV below the conduction-band bottom. No negative state was found to be stable in the gap.", "Counting from the valence-band top, the study from r²SCAN's energies, in the same gap, has (+1/0) at 1.35 eV.", "At a charge of +1, with one unpaired electron and 45% of the atoms' spin on one Ni, it has 8 C at 1.65 to 1.95 Å. At a charge of 0, it has 10 C at 1.71 to 1.94 Å.", "The defect's own relaxation in HSE06 gained 0.01 eV at +4, 0.09 eV at +3, 0.07 eV at +2, 0.02 eV at +1 and 0.01 eV at 0.", "The following capture's numbers are only for information, and aren't settled, since its level isn't. At a charge of +1 the defect can capture an electron from the conduction-band bottom, which frees 4.02 eV. Its luminescence isn't settled, since with the atoms held the charge of 0 came out below its relaxed state, so these numbers are only for information. The relaxation is −0.07 eV within the cell, and −0.07 eV with the correction for its size, which would put the emission's peak at 4.09 eV.", "Where Ni has a partly filled d or f shell, its levels are less sure, since its starting structures and spins come from semilocal functionals, and a hybrid too can misplace such a shell. No run was made at a negative charge, since the search stops where PBEsol shows no level of the defect's own for more electrons, so such a state isn't ruled out.", "HSE06 often makes so wide a gap too narrow, by a few tenths of an eV or, in the widest, by over 2 eV, so levels may lie further from one edge or both than is given, and one just inside the true gap may be missed.", "The functionals r²SCAN and DD-RSH-CAM agree that this defect can turn positive (a donor level), and that it is stable at a charge of +1 and 0. A level counts here however deep it is, and needn't dope the crystal. Further charges may be stable in each. The defect has no settled list of charges in HSE06. The one level that can be compared is (+1/0): r²SCAN and DD-RSH-CAM put it 25% and 38% of the way up their gaps, and differ by 13% of the gap. Levels that aren't settled in HSE06 are left out of this comparison, and the functionals may differ more on those. These results aren't independent: each hybrid starts from r²SCAN's structures and spins and tries no other charge, and r²SCAN takes HSE06's band edges.", "Across a series of dopants between the atoms in this crystal, r²SCAN, HSE06 and DD-RSH-CAM mostly agree on the trend of the levels that all three give as values. Among 16 dopants, 144 pairs of those levels have the same charges and lie at least 5% of the gap apart in some functional, and all three put 138 of these pairs in the same order. That leaves out any level that one of them doesn't settle, on which they may agree less. On whether a dopant can turn positive, negative, both or neither anywhere in the gap, they agree for 16 of the 16 whose stable charges all three give.", "The remaining notes are on the crystal's structure and ground state.", "Another structure of this formula, a measured one (COD 1200018) in space group R-3m, whose strongest bonds, judged by their lengths, form layers, lies 113 meV per atom below the crystal."]}, "run_times": {"this_property": ["Our DFT code, r²SCAN single point (2 atoms, 9×9×9 k-mesh): 3 s on 4 vCPUs (AMD EPYC).", "Our DFT code, HSE06 single point with band energies (2 atoms, 432 k-points, bands at 2 k-points): 3 s on 16 vCPUs (Intel Xeon).", "Our DFT code, r²SCAN single point with band energies (2 atoms, 12×12×12 k-mesh, bands at 4 k-points): 2 s on 4 vCPUs (AMD EPYC).", "Our DFT code, r²SCAN DFPT Γ-point phonons, permittivity and Born charges with their ground state (2 atoms, 9×9×9 k-mesh, further k-points of its own for the field's response): 4 s on 4 vCPUs (AMD EPYC).", "pydefect, finite-size charge corrections, 24 runs: 2 to 4 s each on 4 vCPUs (AMD EPYC), summing to 61 s.", "Its runs, timed or not, include those on the perfect crystal, and the semilocal search for the defect's structures."]}}